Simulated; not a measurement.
{"property": "migration barrier of a dopant or an impurity", "host": "ZrO2", "host_structure": "monoclinic", "guest": "Ge", "defect": "interstitial Ge", "charge": 4, "unpaired_electrons": 0, "choice_of_charge": "A rough first look in r²SCAN tried the charges +4, +2 and 0. This one was taken as the lowest of those over part of the gap. It needn't be the stable one at a given Fermi level.", "definition": "The highest point of the lowest path that was found on which the guest can travel without end in at least one direction, counted from the defect's lowest form (a form is a relaxed local minimum), at a fixed charge and spin. As for diffusion in equilibrium, the path needn't pass through that form, though a guest that starts there has to get out of it first. The guest may take a host atom's site while that atom stays beside it (within 3.3 Å for the lowest form, unless the path has a lower one, and about 4.7 Å on the way, or 0.3 Å more in the larger cell). It leaves out the energy to form the defect, and any trapping at others.", "method": "Plane-wave PAW DFT in our DFT code, on the host's r²SCAN lattice, with the supercell fixed and all atoms free. Forms were relaxed from many starts and joined by climbing-image elastic bands, in r²SCAN at 420 eV, in 96 sites with one mean-value k-point. The search then went on from its low forms and hops in 240 sites with the Γ point. In all it took 138 relaxations and 123 bands in r²SCAN. r²SCAN's barrier is from single points on the deciding structures, at 520 eV with one mean-value k-point. HSE06's adds to each of those the change from r²SCAN to HSE06 in the 96-site cell, where both relaxed the forms and the bands. HSE06 had no search of its own. The barrier has no spin polarisation. Single points at 420 eV, with the searches' k-points, then tested the lowest form and the highest saddle against r²SCAN's triplet and, if that lay under 2.5 eV above, against a start with opposite spins. Warnings about magnetism can come from those. A charged cell has a uniform background, and no correction, which would nearly cancel in a barrier. There is no zero-point, thermal, spin–orbit or added dispersion term.", "known_errors": "Against measured barriers of interstitials, r²SCAN missed 13 in covalent semiconductors, mostly silicon, by 0.11 eV on average (at worst 0.75 too low); 5 of H, Li and He in TiO₂, SnO₂ and In₂O₃ by 0.42 eV on average (at worst 1.15 too low); and 10 loosely measured ones, most in nitrides, by 0.43 eV on average (at worst 1.15 too low). HSE06 did about as well. None was of a halogen or in HfO₂, ZrO₂ or Al₂O₃, and a measured barrier can include trapping or be along a harder direction. The search can miss a lower form or path. A second one, with other random starts and twice the effort, moved 3 of 97 barriers by over 0.1 eV. VASP, on the same structures, came within 0.02 eV of 18 r²SCAN barriers of closed-shell defects in hosts with a gap, on average, and 0.11 at worst.", "migration_barrier_eV": {"r2SCAN": 2.63, "HSE06": 2.69}, "r2SCAN_barrier_is_for_travel": "within the (1 0 0) plane", "directions": {"about": "These are r²SCAN's as relaxed, and those by extent count from form A. Directions and planes are in the conventional cell, and stand for their equivalents, which together may span more dimensions than one path does. All but the lowest had a lighter search, and so are upper bounds.", "r2SCAN_barriers_by_extent_of_travel_eV": {"within the (1 0 0) plane": 2.63, "in all three dimensions": 2.74}}, "path": {"about": "Structures and energies here are r²SCAN's as relaxed, before the final single points, and energies count from form A. A letter stands for all of a form's copies by symmetry, and a hop may be taken either way. Up to five of the lowest forms are listed, with those on the path. Other atoms than those named may lie well off their sites.", "forms": {"A": {"r2SCAN_energy_eV": 0.0, "is": "Ge between the sites. Nearest to the guest are 5 O at 1.81 to 1.87 Å."}, "B": {"r2SCAN_energy_eV": 0.83, "is": "Ge between the sites. Nearest to the guest are 5 O at 1.77 to 1.97 Å."}, "C": {"r2SCAN_energy_eV": 1.03, "is": "Ge between the sites, with a displaced Zr atom 2.8 Å from it. Nearest to the guest are 4 O at 1.73 to 1.80 Å."}, "D": {"r2SCAN_energy_eV": 1.21, "is": "Ge between the sites, with a displaced Zr atom 3.0 Å from it. Nearest to the guest are 5 O at 1.76 to 1.98 Å."}, "E": {"r2SCAN_energy_eV": 2.08, "is": "Ge 0.8 Å from a site of Zr, with a displaced Zr atom 2.7 Å from it. Nearest to the guest are 4 O at 1.76 to 1.91 Å."}, "F": {"r2SCAN_energy_eV": 2.33, "is": "Ge between the sites. Nearest to the guest are 4 O at 1.69 to 1.78 Å."}}, "hops": [{"hop": 1, "between": ["A", "F"], "largest_moves": "Ge by 1.8 Å", "r2SCAN_energies_along_it_eV": [0.0, 0.51, 1.36, 2.63, 2.42, 2.33], "is_the_highest": true}, {"hop": 2, "between": ["F", "A"], "largest_moves": "Ge by 1.9 Å", "r2SCAN_energies_along_it_eV": [2.33, 2.34, 1.88, 1.27, 0.96, 0.65, 0.0]}], "a_sequence_of_hops_that_repeats": [1, 2], "at_the_highest_saddle": "Nearest to the guest are 4 O at 1.70 to 1.89 Å."}, "r2SCAN_as_relaxed_by_sites_in_the_supercell_eV": {"96": 2.7, "240": 2.63, "96, for the larger cell's form and saddle": 2.7}, "structures": {"about": "The cells are the host's r²SCAN ones. The atoms are those within 4.5 Å of the guest, in Å from it, as r²SCAN relaxed them. The saddle needn't lie beside the lowest form.", "space_group": "P2_1/c (14)", "conventional_cell_ang": [[5.154, 0.0, 0.0], [0.0, 5.226, 0.0], [-0.872, 0.0, 5.259]], "supercell_ang": [[-3.41, 10.451, -10.518], [3.41, 10.451, 10.518], [14.59, 0.0, 5.259]], "lowest_form": ["Ge 0.00 0.00 0.00", "O 0.82 -1.43 -0.74", "O 0.21 0.92 -1.55", "O 0.39 -0.59 1.70", "O -1.68 -0.77 0.10", "O -0.20 1.68 0.80", "Zr -1.73 0.55 1.90", "Zr 2.30 -0.01 -1.62", "O 2.62 1.42 -0.07", "O -2.62 1.55 0.05", "Zr 1.65 -2.31 1.20", "Zr -0.98 -2.72 -1.09", "Zr -1.07 2.73 -1.02", "O -1.59 -1.17 -2.45", "O 3.16 -1.09 0.14", "O -0.15 -3.24 0.86", "Zr -3.21 0.06 -1.49", "Zr 1.57 3.04 1.18", "O 1.29 -0.65 -3.36", "O -2.02 1.56 -2.62", "O 2.18 1.54 2.56", "Zr -0.51 0.37 -3.68", "O -0.67 1.15 3.51", "O 0.74 3.63 -0.74", "O -2.51 -1.10 2.83", "Zr 1.13 0.03 3.81", "O 2.64 -1.15 2.80", "Zr 3.80 0.42 1.59", "O 3.11 1.55 -2.71", "O -2.50 -3.66 -0.02", "O 0.28 -4.10 -1.76", "O -3.14 1.66 2.73"], "highest_saddle": ["Ge 0.00 0.00 0.00", "O 0.70 -0.63 1.41", "O -1.71 -0.17 -0.13", "O 1.05 0.58 -1.24", "O 0.01 1.79 0.61", "O 0.35 -1.90 -1.74", "Zr -0.86 1.84 -1.64", "Zr 2.10 1.30 0.98", "Zr -1.38 -1.80 1.52", "O -1.42 0.17 -2.77", "Zr 2.31 -1.16 -1.81", "O -0.07 -3.13 0.70", "O 3.31 -0.01 -0.11", "O -2.22 -0.03 2.52", "O -2.23 2.68 -0.37", "O -2.39 -2.60 -0.26", "Zr -3.01 -1.13 -1.82", "Zr -3.45 1.10 0.92", "O 0.43 3.21 -2.03", "O 2.90 0.10 2.54", "O 2.87 -2.56 -0.31", "O 2.86 2.71 -0.31", "Zr -0.75 -3.69 -1.27", "O -0.42 -2.21 3.28", "Zr 1.37 -1.11 3.57", "O 1.49 -0.49 -3.69", "Zr -1.16 3.74 1.34", "O 0.17 0.43 4.15", "O -4.03 0.47 -1.01", "Zr -0.29 -1.46 -3.94", "O 2.42 -2.62 2.31", "O -1.83 -2.61 -2.92", "O 2.52 2.66 2.36", "O -2.71 2.55 2.29", "O -0.38 3.04 3.19"]}, "warnings_in_any_run_including_those_set_aside": {"cutoff_below_recommended": "The cutoff of 420 eV is below the recommended 500 eV.", "neb_end_point": "The first end point is at least 0.180 eV higher than another geometry on the same side of the energy maximum, so the barrier from this end point is underestimated.", "lost_moment": "An atom or the cell lost its initial magnetic moment."}, "run_times": ["a first look at one charge, with several r²SCAN relaxations side by side, in our DFT code (97 atoms): 185 s on 16 vCPUs (AMD EPYC).", "a stretch of the search, which is many r²SCAN relaxations and elastic bands, in our DFT code, 4 runs (97 to 241 atoms): 2,411 to 6,722 s each on 16 vCPUs (AMD EPYC).", "r²SCAN single point, in our DFT code, 2 runs (97 atoms): 25 to 30 s each on 16 vCPUs (AMD EPYC).", "r²SCAN single point, at the higher cutoff and on the finer mesh, in our DFT code, 4 runs (241 atoms): 70 to 82 s each on 16 vCPUs (AMD EPYC).", "relaxations in r²SCAN and then in HSE06, in our DFT code (97 atoms): 99 s on 16 vCPUs (AMD EPYC).", "elastic bands in r²SCAN and then in HSE06, with their ends' relaxations, in our DFT code, 3 runs (97 atoms): 487 to 600 s each on 16 vCPUs (AMD EPYC).", "HSE06 single point, in our DFT code (97 atoms): 62 s on 16 vCPUs (AMD EPYC).", "r²SCAN single points that test a closed shell against spin-polarised states, in our DFT code, 3 runs (97 to 241 atoms): 66 to 180 s each on 16 vCPUs (AMD EPYC)."]}